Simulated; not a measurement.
{"formula": "MgHgZn2S4", "space_group": "I-42m", "property": "point defect", "of": {"defect": "Li on Zn's site"}, "method": {"name": "r²SCAN supercell at one k-point, searched from several starting structures in PBEsol, corrected for its size, and set against HSE06's band edges", "program": "VASP 6.6.1, with our DFT code for the band edges and the permittivity, and pydefect 0.10.1 for the correction", "known_error": "Twenty-four acceptors' levels were 0.26 eV from measured ones on average, and mostly too deep, and localised holes were up to 0.8 eV too deep; formation energies were 0.5 eV off for Schottky and Frenkel pairs, nearly all in halides, and a like calculation of neutral oxygen vacancies was 0.8 eV off."}, "notes": ["The remaining notes are on the crystal's structure and ground state.", "The gap in r²SCAN is typically 20 to 30% too narrow, by our tests."], "caution": "Some of these results are doubtful; see the notes after them.", "structure": {"cell": {"a": 5.544, "c": 11.337}, "sites": [["Mg", "2a", 0, 0, 0], ["Hg", "2b", 0, 0, 0.5], ["Zn", "4d", 0, 0.5, 0.25], ["S", "8i", 0.2406, 0.2406, 0.1358]], "relaxed_in": "r²SCAN", "starting_structure": "a calculated one from the Alexandria database"}, "values": {"host_band_gap_eV": 2.68, "stable_charges": [1, 0, -1], "transition_levels": [{"charges": "+1/0", "above_valence_band_eV": 0.25, "below_conduction_band_eV": 2.43}, {"charges": "0/-1", "above_valence_band_eV": 0.33, "below_conduction_band_eV": 2.35}], "formation_energy_with_fermi_level_at_valence_band_top_eV": {"+1": 0.91, "0": 1.16, "-1": 1.49}, "formation_energy_with_fermi_level_in_mid_gap_eV": 0.15, "growth_for_these_energies": {"favours_the_defect": "most", "chemical_potentials_from_elements_at_0_K_eV": {"Li": -2.27, "Zn": -1.96}, "in_equilibrium_with": ["the phases into which the crystal would decompose, in its place", "elemental S", "solid ZnS from the Materials Project", "solid Li₂S from the Materials Project"]}, "unpaired_electrons": {"+1": 0, "0": 1, "-1": 0}}, "ground_state": {"method": "r²SCAN", "program": "our DFT code", "energy_above_hull_meV_per_atom": 31, "magnetic_order": "none"}, "notes_on_the_results": {"notes": ["Charges from +3 to −1 were calculated, in a supercell of 48 atoms whose images lie 10.4 Å apart. There, at one mean-value k-point, away from Γ, VASP relaxed 15 defect structures with PBEsol, and then, with r²SCAN, the best at each charge that the defect held. A relaxation stops, often at its first step in the second functional, once it is predicted to gain under 4 meV more in the first or 8 meV in the second, and that gain is counted. One that runs out of steps may have up to 50 meV left. The size correction (after Kumagai and Oba) uses a static permittivity of 9.9.", "Aligned by the mean electrostatic potential, HSE06's valence-band top lies 0.42 eV below r²SCAN's, and its conduction-band bottom 0.19 eV above r²SCAN's, whose gap is 2.07 eV with the supercell's settings. These values leave out spin–orbit coupling, which hardly changes the ground state's gap. Unless it is said below, a deep level stays put while those edges move, so its depth changes by that edge's shift.", "At the level (0/−1) the hole is localised on a single S (one with 1 Hg, 1 Li, 1 Mg and 1 Zn neighbours), though it is at the point of spreading. Its energy is taken from the orbital that it empties, in the distorted cell with that orbital filled, since r²SCAN would spread it out, and moves with the valence-band top from r²SCAN to HSE06. In our tests holes that spread this far over their neighbours came out 0.2 to 0.3 eV too deep in a cell of the usual size. So this acceptor may really be shallow.", "At a charge of −1, it has 4 S at 2.41 Å, where Zn had 4 S at 2.35 Å. At a charge of +1, it has 4 S at 2.29 to 2.41 Å, where Zn had 4 S at 2.35 Å, and lies 0.5 Å off the site, and 2 S atoms have moved 0.8 to 0.9 Å off their sites, and two S have formed a bond of 2.12 Å. At a charge of 0 the defect has the localised hole. 47% of its orbital is on one S, with 16% in all on two more S and 6% on one Hg nearby. The first S's bond to Zn, of 2.30 Å, lengthens by 0.06 Å, its bond to Mg, of 2.39 Å, lengthens by 0.07 Å, its bond to Li, of 2.41 Å, lengthens by 0.43 Å, and its bond to Hg, of 2.50 Å, lengthens by 0.07 Å. The S moves 0.31 Å relative to those neighbours.", "These energies put the crystal 31 meV per atom above its competing phases of other formulas, so it is taken as level with them, which narrows the chemical potentials' range or fixes them.", "The following capture's numbers are only for information, and aren't settled, since the carrier is loosely trapped, and in GaN such a one's emission came out 0.8 eV too low. At a charge of 0 the defect can capture an electron from the conduction-band bottom, which frees 2.35 eV. The atoms then move, by 4.2 amu^½ Å in mass-weighted distance, and give 0.54 eV to phonons, so the emission peaks at 1.81 eV. Of that relaxation, 0.15 eV is the correction for the cell's size, mostly for the ions' polarisation beyond it. The motion and its forces are only those within the cell. By the forces that set off that motion, the phonons' mean energy is 28 meV, and so the Huang–Rhys factor is 19. That makes the band 0.29 eV wide at half its height in the cold, and 0.41 eV at 300 K. The two states' parabolas cross 1.5 eV up, which is the classical barrier to capture without light. Any error in HSE06's gap passes into these energies.", "With the Fermi level less than 1.19 eV below the conduction-band bottom its energy is below zero, so it would form until it had pushed the Fermi level back.", "The charge 0 is stable by only 0.04 eV, which is within this method's error, so it may not be stable at all. This Li has no valence electron left to give once the defect's charge is −1, so at +1 the further holes are on the host's atoms. Only the nearest neighbours are listed, so longer bonds may be left out. HSE06 often makes so wide a gap too narrow, by a few tenths of an eV or, in the widest, by over 2 eV, so levels may lie further from one edge or both than is given, and one just inside the true gap may be missed. The edges' error also passes into the formation energies of charged states, and of those with a shallow or localised carrier."]}, "run_times": {"this_property": ["Our DFT code, r²SCAN single point (8 atoms, 75 k-points): 6 s on 4 vCPUs (AMD EPYC).", "Our DFT code, HSE06 single point (8 atoms, 75 k-points): 24 s on 16 vCPUs (AMD EPYC).", "Our DFT code, r²SCAN single point with band energies (8 atoms, 147 k-points, bands at 4 k-points): 8 s on 4 vCPUs (AMD EPYC).", "Our DFT code, r²SCAN DFPT Γ-point phonons, permittivity and Born charges with their ground state (8 atoms, 5×5×5 k-mesh, further k-points of its own for the field's response): 35 s on 16 vCPUs (AMD EPYC).", "pydefect, finite-size charge corrections, 22 runs: 2 to 3 s each on 4 vCPUs, summing to 52 s.", "Its runs, timed or not, include those on the perfect crystal, and any on an element, but not those behind its hull of competing phases."]}}